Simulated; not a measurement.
{"formula": "MgP2O6", "space_group": "C2/c", "property": "point defect", "of": {"defect": "Sm on Mg's site", "site": ["Mg", "4e", 0, 0.5526, 0.25]}, "method": {"name": "HSE06 supercell at one k-point, with the atoms held where r²SCAN left them after a search in PBEsol, and corrected for its size, with the 4f electrons of Sm held in the core, as many as Sm³⁺ has", "program": "VASP 6.6.1, with our DFT code for the band gap and the permittivities, and pydefect 0.10.1 for the correction", "known_error": "This sort of defect wasn't checked systematically, but donors' levels deeper than 0.1 eV were 0.3 eV from measured ones on average, and anion vacancies' 0.5 eV; any level at which the 4f shell of Sm gains or loses an electron is missing, and so is any charge that needs one."}, "notes": ["Charges from +1 to −1 were calculated, in a supercell of 108 atoms whose images lie 10.0 Å apart. There, at one mean-value k-point, away from Γ, VASP relaxed twelve defect structures with PBEsol, and then, with r²SCAN, the best at each charge that the defect held. A relaxation stops, often at its first step in the second functional, once it is predicted to gain under 4 meV more in the first or 8 meV in the second, and that gain is counted. One that runs out of steps may have up to 50 meV left. The size correction (after Kumagai and Oba) uses a static permittivity of 4.6 to 6.0 by axis. Of two sites it is on the one that is lowest at a charge of +1, by 0.57 eV in PBEsol. Its other charges were started only there, and on another site its levels may differ.", "The 4f electrons of Sm are held in the core, so any band edge, level or trapping that they would bring is left out.", "This Sm has its usual valence at a charge of +1, so at −1 the last electrons may be trapped on the host's atoms beside it. Only the nearest neighbours are listed, so longer bonds may be left out.", "The remaining notes are on the crystal's structure and ground state.", "The gap in r²SCAN is typically 20 to 30% too narrow, by our tests."], "caution": "Some of these results are doubtful; see the notes after them.", "values": {"host_band_gap_eV": 7.74, "stable_charges": null, "transition_levels": [{"charges": "+1/-1", "above_valence_band_eV": null, "below_conduction_band_eV": null}]}, "structure": {"cell": {"a": 11.749, "b": 8.261, "c": 9.982, "beta": 119.04}, "sites": [["Mg", "4c", 0.25, 0.25, 0], ["Mg", "4e", 0, 0.5526, 0.25], ["P", "8f", 0.0088, 0.2383, 0.4768], ["P", "8f", 0.1972, 0.0096, 0.6967], ["O", "8f", 0.0289, 0.3809, 0.4033], ["O", "8f", 0.0493, 0.2588, 0.9185], ["O", "8f", 0.0759, 0.1072, 0.1517], ["O", "8f", 0.1444, 0.146, 0.5665], ["O", "8f", 0.2016, 0.4191, 0.8246], ["O", "8f", 0.2333, 0.0795, 0.8474]], "relaxed_in": "r²SCAN", "starting_structure": "a calculated one from the Materials Project"}, "ground_state": {"method": "r²SCAN", "program": "our DFT code", "energy_above_hull_meV_per_atom": 0, "magnetic_order": "none"}, "notes_on_the_results": {"notes": ["VASP then ran HSE06 on three of the defect's structures and on the perfect cell, with the atoms held. Those are the states that were stable in r²SCAN or might become so, and the hybrid hasn't tested any other charge. The valence-band top is the perfect cell's highest level, moved by r²SCAN's step from its k-point to the true top, and the gap of 7.7 eV is HSE06's by our DFT code.", "The study in r²SCAN has these doubts. At a charge of −1, but for the move of the conduction-band bottom to HSE06's, electrons are bound hardly more deeply than in the perfect crystal, if at all, and may lie on the host. So that charge isn't counted. Whether a charge more negative than +1 is stable isn't known, since that turns on an energy that this method can't give. The hybrid ran only on its structures, so a level beside a charge of −1 isn't settled here either.", "As the Fermi level rises through the gap, the defect's charge seems to go from +1 to −1. (+1/−1) isn't settled, and came out 5.73 eV above the valence-band top and 2.01 eV below the conduction-band bottom. It takes more than one electron at once (negative U), and there the charge 0 lies 0.86 eV higher.", "Counting from the valence-band top, the study from r²SCAN's energies, in the same gap, has (+1/−1) at 5.67 eV. Not all of that study's levels are settled.", "At a charge of +1, it has 6 O at 2.21 to 2.35 Å, where Mg had 6 O at 1.99 to 2.16 Å. At a charge of −1, it has 6 O at 2.24 to 2.36 Å and 1 P at 2.64 Å, where Mg had 6 O at 1.99 to 2.16 Å, and one P atom has moved 0.7 Å towards the defect's site.", "HSE06 often makes so wide a gap too narrow, by a few tenths of an eV or, in the widest, by over 2 eV, so levels may lie further from one edge or both than is given, and one just inside the true gap may be missed.", "Another form of this crystal is 2 meV per atom lower, so this one may be unstable to a distortion that this supercell can't hold."]}, "run_times": {"this_property": ["Our DFT code, r²SCAN single point (36 atoms, 30 k-points): 37 s on 4 vCPUs (AMD EPYC).", "Our DFT code, HSE06 single point with band energies (36 atoms, 16 k-points, bands at 1 k-point): 1.8 min on 16 vCPUs (AMD EPYC).", "Our DFT code, r²SCAN single point with band energies (36 atoms, 48 k-points, bands at 4 k-points): 10 s on 16 vCPUs (AMD EPYC).", "Our DFT code, r²SCAN DFPT Γ-point phonons, permittivity and Born charges with their ground state (36 atoms, 30 k-points, further k-points of its own for the field's response): 94 s on 16 vCPUs (AMD EPYC).", "pydefect, finite-size charge corrections, 13 runs: 2 to 3 s each on 4 vCPUs (AMD EPYC), summing to 36 s.", "Its runs, timed or not, include those on the perfect crystal, and the semilocal search for the defect's structures."]}}